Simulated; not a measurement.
{"formula": "K3NpO4(OH)2", "space_group": "Pccn", "property": "refractive index and optical absorption", "method": {"name": "r²SCAN by independent particles, moved to HSE06's gap, without excitons, local fields, phonons or spin–orbit coupling", "program": "dft", "known_error": "In our tests on 54 crystals with direct gaps over 1.2 eV, it missed the refractive index measured below the gap by 3% on average, while Abbe numbers were about a quarter too high, and absorption near the edge was often only half the measured."}, "notes": ["The onsets share the error of HSE06's gap. In our three tests on gaps that end in an empty f level, HSE06 without spin–orbit coupling lay 0 to 1.1 eV above the measured optical gap.", "The remaining notes are on the crystal's structure and ground state.", "Where empty 5f levels set the gap, that in r²SCAN can be far narrower than a hybrid functional's, and we haven't tested it against measurement.", "With spin–orbit coupling a gap in r²SCAN is usually too narrow, so it needn't be nearer the real one than the gap without."], "caution": "Some of these results are doubtful; see the notes after them.", "values": {"refractive_index_at_long_wavelengths": 1.74, "electronic_permittivity": 3.04, "refractive_index_at_589_nm": 1.78, "refractive_index_at_589_nm_by_polarisation": {"along a": 1.78, "along b": 1.83, "along c": 1.72}, "birefringence_at_long_wavelengths": 0.098, "birefringence_at_589_nm": 0.104, "abbe_number": 29, "onset_of_direct_absorption_at_1_per_μm_eV": 4.42, "onset_above_band_gap_eV": 0.9, "onset_of_direct_absorption_at_10_per_μm_eV": 4.7, "direct_absorption_at_589_nm_per_μm": 0, "efficiency_of_an_ideal_solar_cell_0.5_μm_thick_by_direct_absorption_percent": 0.2}, "structure": {"cell": {"a": 9.95, "b": 10.878, "c": 6.636}, "sites": [["K", "4c", 0.25, 0.25, 0.0901], ["K", "8e", 0.0866, 0.6563, 0.0082], ["Np", "4a", 0, 0, 0], ["O", "8e", 0.0609, 0.1392, 0.853], ["O", "8e", 0.1225, 0.0615, 0.281], ["O", "8e", 0.1455, 0.5972, 0.4011], ["H", "8e", 0.2084, 0.0206, 0.2979]], "relaxed_in": "r²SCAN", "starting_structure": "a calculated one from the Materials Project"}, "ground_state": {"method": "r²SCAN", "program": "dft", "energy_above_hull_meV_per_atom": 0, "magnetic_order": "none"}, "notes_on_the_results": {"notes": ["Every transition is moved up by 1.88 eV, which makes the least direct gap 3.52 eV, as in HSE06. That is also its band gap.", "The transition across r²SCAN's least direct gap, at Γ, is forbidden or nearly so: its Kane energy 2|p|²/m is under 0.01 eV. No transition at that point up to 3.0 eV higher has a mean Kane energy of 1 eV.", "Direct absorption that is under 1 per μm, but can still matter in a thick piece, begins at the least direct gap of 3.52 eV.", "Some polarisation reaches 1 per μm at 4.26 eV, and at 4.45 eV all of them do, a spread of 0.19 eV. By axis, it is first reached at 4.26 eV along a, 4.41 eV along b and 4.44 eV along c. In between, the strongest absorption falls back to 1.0 per μm, at 4.40 eV.", "Up to 11 eV, the mean ε₂, smoothed by 0.1 eV, has 6 peaks, of which the lowest in energy and the most prominent are 3.6 at 4.8 eV, 4.9 at 7.7 eV, 3.9 at 9.1 eV and 5.1 at 10.3 eV.", "The shift exceeds the gap that it corrects, so the strength of the absorption near the edge is uncertain. With an empty 5f shell, the real absorption can begin far under HSE06's gap. UO₃'s begins about 1 eV under it (Wei et al., Chem. Sci. 16, 6744, 2025), and uranyl salts absorb from 2.5 eV (Skrodzki et al., Sci. Rep. 8, 11629, 2018), though our HSE06 gives UO₂F₂ a gap of 5.0 eV. If p, d or f levels of Np form a band edge, spin–orbit coupling mixes them, which can brighten a weak or forbidden transition, though not one that parity forbids, and can shrink the spread between polarisations. r²SCAN misplaces the f levels of Np, so the transitions from or to them are unreliable.", "Spin–orbit coupling, which is left out, narrows the least direct gap by 0.35 eV, and may move the onsets by as much. A solar cell's efficiency could be far from this one.", "The remaining notes are on the crystal's structure and ground state.", "The ground state's band edges weren't searched for again with spin–orbit coupling, so its gap with that may be too wide."]}, "run_times": {"this_property": ["HSE06 single point (48 atoms, 16 k-points): 4.3 min on 32 vCPUs (AMD EPYC).", "r²SCAN single point with independent-particle optics, 2 runs (48 atoms, 24 k-points): 35 s (1 k-point for the optics, 117 empty bands) and 12 min (198 empty bands, k·p interpolation between the k-points) on 16 vCPUs (AMD EPYC).", "Together these used 5.6 vCPU-hours."]}}